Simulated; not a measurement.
{"series": "TaBr3*, on the clean faces of conductors", "what_changes": "the face", "about": "These values are gathered from the members' own records, and the series may have further members that aren't given here. A pair of members is compared in the methods that have both. The methods disagree on it if two put it in opposite orders, each by more than any stated margin, and it's otherwise too close to tell if one is within that margin. Signs are counted likewise. A percentage is null where the mean size is within the margin. Agreement between methods doesn't show that they're right.", "quantities": [{"quantity": "the energy of TaBr3(g) → TaBr3*, in eV", "methods_and_checks": ["Plane-wave PAW DFT. rev-vdW-DF2 made the structures and vibrations, from starts that learned potentials proposed, and r²SCAN+rVV10, optB88-vdW and RPBE are single points on those structures. optB88-vdW is close kin to rev-vdW-DF2, so their agreement shows little, and RPBE has no dispersion, so it binds large fragments too weakly. A star marks what is adsorbed. Each fragment is alone in its cell on a clean face, where a film that grows is crowded and rough. Energies are electronic, with no zero-point energy unless they say so. Against 9 binding energies of H, O and small molecules on Ru, Rh and Ir, derived from measurements, the mean absolute error was 0.33 eV (29% of the mean size) in rev-vdW-DF2, 0.49 (43%) in r²SCAN+rVV10, 0.33 (29%) in optB88-vdW and 0.29 (25%) in RPBE. In rev-vdW-DF2, all of them were too strong. RPBE's error is mostly that of NH₃ and two alkanes, which it binds too weakly or not at all. In rev-vdW-DF2, 7 differences between them of over 0.2 eV (0.61 on average) were 25% off, and 100% had the right sign. So rev-vdW-DF2 missed our pass mark (0.2 eV and 25%, with differences under 50% off and 85% right in sign). Trends between faces are barely tested. No measured case had a halogen, a precursor or a large ligand, or was on Mo or a compound. In all 26 whole reactions that were checked against tabulated enthalpies (of metal halides, carbonyls and RuO₄), all four methods put the way from the gaseous precursor to the film too far uphill, by a mean 1.6 to 1.9 eV a molecule (47% to 57% of the mean size). Their spread doesn't show this error, and how it's shared among the steps is unknown."], "members": [{"member": "Al₃Ta(110)", "rev-vdW-DF2": -4.22, "r²SCAN+rVV10": -4.07, "optB88-vdW": -4.16, "RPBE": -2.92}, {"member": "TaSi₂(10-12)", "note": "It moves distant atoms of the slab by up to 0.9 Å, so its energy may include a change of the face itself.", "rev-vdW-DF2": -4.66, "r²SCAN+rVV10": -4.74, "optB88-vdW": -4.52, "RPBE": -3.17}, {"member": "ε-TaN(10-11)", "rev-vdW-DF2": -6.07, "r²SCAN+rVV10": -6.17, "optB88-vdW": -6.01, "RPBE": -4.13}], "agreement": {"margin": 0.05, "all methods but RPBE": {"on_each_member's_sign": {"agree": 3, "disagree": 0}, "on_each_pair's_order": {"agree": 3, "disagree": 0}}, "all methods": {"on_each_member's_sign": {"agree": 3, "disagree": 0}, "on_each_pair's_order": {"agree": 3, "disagree": 0}}, "r²SCAN+rVV10 against rev-vdW-DF2": {"on_each_member's_sign": {"agree": 3, "disagree": 0}, "on_each_pair's_order": {"agree": 3, "disagree": 0}, "mean_difference": -0.01, "mean_absolute_difference_as_percent_of_the_mean_size": 2.2, "mean_absolute_difference_in_changes_between_members_as_percent_of_their_mean_size": 13.5}, "optB88-vdW against rev-vdW-DF2": {"on_each_member's_sign": {"agree": 3, "disagree": 0}, "on_each_pair's_order": {"agree": 3, "disagree": 0}, "mean_difference": 0.0867, "mean_absolute_difference_as_percent_of_the_mean_size": 1.7, "mean_absolute_difference_in_changes_between_members_as_percent_of_their_mean_size": 4.3}, "RPBE against rev-vdW-DF2": {"on_each_member's_sign": {"agree": 3, "disagree": 0}, "on_each_pair's_order": {"agree": 3, "disagree": 0}, "mean_difference": 1.58, "mean_absolute_difference_as_percent_of_the_mean_size": 31.6, "mean_absolute_difference_in_changes_between_members_as_percent_of_their_mean_size": 34.6}}}]}